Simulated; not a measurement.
{"material": "amorphous Ca₂Ga₂O₅ on Si", "family": "amorphous insulators on silicon, germanium and other cubic channels", "design": {"channel": "Si", "host": "Ga", "guest": "Ca", "share": 0.5, "nitrogen": 0}, "what": "one cell of amorphous Ca₂Ga₂O₅", "formula": "Ca26Ga26O65", "method": "Quenched from the melt with the learned potential PET-MAD, which also gave the vibrations, and relaxed with its cell in r²SCAN (our DFT code). The gap with vibrations is from one snapshot, so its difference from the gap at rest is noisy. A gap is at Γ. It passes over one filled level for every 20 anions, and up to as many empty ones that are spread over fewer than ten atoms. The optical permittivity is from r²SCAN in VASP.", "check_against_measurements": {"summary": "This method failed its check, against internal photoemission from one group on 12 channels and photoemission from seven groups on silicon. Between channels, a change in the insulator's conduction edge over the channel's valence edge was 0.68 eV off (root mean square), where 0.5 was allowed and predicting no change gives 0.70. A change of insulator was 0.69 eV off for electrons, against 0.64, and 0.87 for holes, against 0.92. Without silica, both were about twice as far off as predicting no change. Against internal photoemission, the conduction edges of insulators other than silica lay 0.5 eV too low on silicon, on average, and 0.5 eV too high on germanium. Barriers for holes were 0.7 eV too high on average, and Al₂O₃'s and HfO₂'s on silicon 0.9 to 2.3 eV too high. Nine of the alloy channels weren't compared, SiGe among them. The channel's gap, which the barrier for electrons subtracts, is unchecked, as are the density, the permittivity and the bonds.", "properties": {}}, "caveats": ["By our own rule, a cell is partly crystallised if its cations' strongest Bragg peak is over half a perfect crystal's. Glassy ones have 0.15 to 0.4 of it, and some lie between.", "The hybrid's gaps of these glasses can miss those of real films by about 2 eV either way. Silica's is 9.9 eV against a measured 8.9 (Afanas'ev and Stesmans, 2000)."], "quench_ps": 14.4, "partly_crystallised": false, "density_g_cm3": 3.908, "optical_permittivity_zz": 3.202, "gap_ev": {"r2scan": 3.326, "hse06": 4.4, "dielectric_dependent_pbe0": 5.727, "dielectric_dependent_pbe0_with_vibrations": 5.33}, "cations": {"Ca": {"anions_around": 5.846, "median_bond_angstrom": 2.384}, "Ga": {"anions_around": 4.115, "median_bond_angstrom": 1.855}}, "largest_force_left_ev_angstrom": 0.041, "structure_from_learned_potential": {"lattice_angstrom": [[11.892, 0.0, 0.0], [0.0, 11.892, 0.0], [0.0, 0.0, 11.892]], "sites_fractional": [["Ca", 0.6118, 0.9756, 0.8981], ["O", 0.4779, 0.8176, 0.2206], ["Ca", 0.2683, 0.7494, 0.2127], ["O", 0.6552, 0.166, 0.6287], ["O", 0.0857, 0.9988, 0.6579], ["O", 0.1151, 0.6221, 0.5056], ["O", 0.5245, 0.2729, 0.1336], ["Ca", 0.1359, 0.1494, 0.2398], ["O", 0.938, 0.9521, 0.1237], ["Ca", 0.8274, 0.4293, 0.7993], ["O", 0.0081, 0.0393, 0.3443], ["Ga", 0.4135, 0.2965, 0.2466], ["O", 0.3087, 0.6934, 0.0252], ["O", 0.589, 0.5764, 0.3638], ["Ga", 0.2918, 0.941, 0.8577], ["O", 0.7018, 0.9755, 0.4928], ["O", 0.7175, 0.3955, 0.1839], ["O", 0.4337, 0.8886, 0.8664], ["O", 0.7028, 0.5893, 0.797], ["O", 0.2455, 0.0321, 0.9822], ["O", 0.5245, 0.9916, 0.0672], ["O", 0.1818, 0.5863, 0.7407], ["O", 0.9036, 0.9703, 0.5319], ["O", 0.031, 0.0831, 0.8845], ["O", 0.4409, 0.2696, 0.6788], ["Ca", 0.0861, 0.9056, 0.0176], ["Ga", 0.7268, 0.2922, 0.5592], ["O", 0.6667, 0.7936, 0.9428], ["Ca", 0.1518, 0.6587, 0.9161], ["Ca", 0.9807, 0.6325, 0.3662], ["Ga", 0.883, 0.0338, 0.8749], ["Ga", 0.0587, 0.6287, 0.6513], ["Ga", 0.3246, 0.6301, 0.689], ["O", 0.8627, 0.383, 0.9929], ["Ga", 0.0465, 0.8871, 0.7547], ["O", 0.7621, 0.6125, 0.0515], ["Ca", 0.4119, 0.1323, 0.0447], ["Ga", 0.5467, 0.0, 0.4606], ["O", 0.4941, 0.2885, 0.385], ["O", 0.9464, 0.5284, 0.6792], ["Ga", 0.1554, 0.2648, 0.4711], ["Ca", 0.6441, 0.2331, 0.2814], ["Ca", 0.7993, 0.7603, 0.7393], ["O", 0.8393, 0.0889, 0.7391], ["Ga", 0.8152, 0.4827, 0.1062], ["O", 0.1011, 0.2491, 0.056], ["O", 0.6337, 0.4165, 0.574], ["O", 0.7246, 0.9156, 0.1808], ["Ga", 0.3715, 0.1656, 0.7792], ["O", 0.7755, 0.728, 0.5424], ["Ca", 0.473, 0.4666, 0.4572], ["O", 0.8051, 0.1655, 0.2021], ["O", 0.3716, 0.447, 0.2377], ["Ca", 0.2582, 0.3858, 0.0715], ["Ca", 0.559, 0.5083, 0.1872], ["Ca", 0.4953, 0.7377, 0.3864], ["Ga", 0.8073, 0.0354, 0.1248], ["Ca", 0.6947, 0.268, 0.0215], ["Ca", 0.4937, 0.8232, 0.6989], ["O", 0.5079, 0.1433, 0.8582], ["O", 0.9114, 0.8112, 0.3423], ["Ga", 0.1538, 0.1547, 0.9411], ["Ca", 0.2923, 0.9733, 0.5593], ["Ca", 0.5421, 0.4812, 0.7381], ["O", 0.5312, 0.5925, 0.012], ["O", 0.087, 0.3311, 0.5945], ["Ga", 0.3928, 0.5927, 0.9395], ["O", 0.3016, 0.2158, 0.1818], ["O", 0.1476, 0.8911, 0.1971], ["O", 0.4778, 0.8738, 0.5124], ["O", 0.1556, 0.8721, 0.4539], ["O", 0.311, 0.0353, 0.7348], ["O", 0.6686, 0.9116, 0.7223], ["O", 0.5739, 0.0493, 0.3162], ["O", 0.1335, 0.6123, 0.2482], ["O", 0.775, 0.2504, 0.4207], ["Ga", 0.6606, 0.6399, 0.936], ["Ga", 0.0598, 0.9924, 0.4971], ["O", 0.3183, 0.6704, 0.3862], ["Ga", 0.4155, 0.2384, 0.5159], ["Ga", 0.5865, 0.2289, 0.7528], ["Ga", 0.5724, 0.9423, 0.204], ["O", 0.2666, 0.2369, 0.869], ["O", 0.921, 0.884, 0.8637], ["Ga", 0.7385, 0.0231, 0.6419], ["Ga", 0.8293, 0.8489, 0.4739], ["O", 0.3979, 0.5217, 0.6144], ["O", 0.928, 0.5195, 0.2044], ["O", 0.8554, 0.3148, 0.6432], ["O", 0.4356, 0.091, 0.5198], ["O", 0.0919, 0.3125, 0.338], ["O", 0.0364, 0.3309, 0.8291], ["O", 0.9017, 0.4749, 0.4449], ["O", 0.1676, 0.8459, 0.8492], ["O", 0.7721, 0.0763, 0.9757], ["Ca", 0.0028, 0.1812, 0.7056], ["Ca", 0.7312, 0.5563, 0.4843], ["O", 0.9917, 0.7582, 0.6917], ["O", 0.3229, 0.4627, 0.9099], ["Ga", 0.9559, 0.4135, 0.5756], ["O", 0.0168, 0.7163, 0.0418], ["Ca", 0.2078, 0.3943, 0.7621], ["O", 0.6536, 0.3381, 0.8337], ["Ca", 0.4781, 0.801, 0.0278], ["Ca", 0.2249, 0.4944, 0.3627], ["Ga", 0.0167, 0.3578, 0.9767], ["Ca", 0.901, 0.3456, 0.3039], ["O", 0.436, 0.6522, 0.7988], ["O", 0.17, 0.1131, 0.4828], ["O", 0.3003, 0.7674, 0.6219], ["O", 0.2973, 0.3315, 0.4785], ["Ca", 0.8241, 0.075, 0.378], ["Ga", 0.0439, 0.5908, 0.1262], ["O", 0.0971, 0.487, 0.0212], ["Ga", 0.0111, 0.9069, 0.2625], ["Ca", 0.8301, 0.7918, 0.0589], ["Ga", 0.2228, 0.7378, 0.4875]]}, "structure_after_r2scan": {"lattice_angstrom": [[11.924, 0.148, 0.206], [0.148, 11.836, -0.067], [0.206, -0.067, 11.731]], "sites_fractional": [["Ca", 0.6205, 0.9739, 0.8912], ["O", 0.4664, 0.8349, 0.2226], ["Ca", 0.2564, 0.7598, 0.2218], ["O", 0.6657, 0.1615, 0.6246], ["O", 0.0845, 0.994, 0.6513], ["O", 0.1181, 0.6106, 0.5096], ["O", 0.522, 0.2823, 0.1374], ["Ca", 0.1445, 0.1307, 0.2429], ["O", 0.9313, 0.9522, 0.1182], ["Ca", 0.8117, 0.4437, 0.8077], ["O", 0.9973, 0.0382, 0.3481], ["Ga", 0.4079, 0.2919, 0.2549], ["O", 0.3111, 0.7026, 0.034], ["O", 0.5738, 0.5723, 0.3561], ["Ga", 0.2898, 0.9451, 0.8523], ["O", 0.6976, 0.967, 0.4824], ["O", 0.7123, 0.4032, 0.1734], ["O", 0.4353, 0.8981, 0.8565], ["O", 0.6898, 0.5989, 0.78], ["O", 0.2432, 0.0341, 0.9803], ["O", 0.5298, 0.9984, 0.0639], ["O", 0.1824, 0.583, 0.7498], ["O", 0.8923, 0.962, 0.5376], ["O", 0.0345, 0.0774, 0.8894], ["O", 0.4453, 0.2755, 0.6869], ["Ca", 0.0873, 0.9152, 0.0119], ["Ga", 0.7354, 0.2922, 0.5636], ["O", 0.6622, 0.7967, 0.9505], ["Ca", 0.1594, 0.6537, 0.9286], ["Ca", 0.9677, 0.6432, 0.3916], ["Ga", 0.8884, 0.031, 0.875], ["Ga", 0.0637, 0.62, 0.6598], ["Ga", 0.3228, 0.6347, 0.697], ["O", 0.8725, 0.3738, 0.9883], ["Ga", 0.0504, 0.8809, 0.751], ["O", 0.787, 0.6016, 0.0047], ["Ca", 0.4103, 0.1346, 0.0421], ["Ga", 0.5437, 0.0036, 0.4617], ["O", 0.4901, 0.3011, 0.3909], ["O", 0.9477, 0.5274, 0.6943], ["Ga", 0.1566, 0.2594, 0.4725], ["Ca", 0.6439, 0.2488, 0.2863], ["Ca", 0.8087, 0.7474, 0.7182], ["O", 0.8443, 0.089, 0.741], ["Ga", 0.8161, 0.4842, 0.0973], ["O", 0.1032, 0.2451, 0.0694], ["O", 0.6381, 0.4146, 0.5782], ["O", 0.7193, 0.9144, 0.1859], ["Ga", 0.3824, 0.1641, 0.7858], ["O", 0.789, 0.7122, 0.5187], ["Ca", 0.4353, 0.4848, 0.4468], ["O", 0.7929, 0.1664, 0.1957], ["O", 0.3559, 0.4411, 0.2409], ["Ca", 0.2625, 0.3743, 0.0661], ["Ca", 0.5421, 0.4946, 0.1803], ["Ca", 0.4913, 0.742, 0.3781], ["Ga", 0.7972, 0.0321, 0.1221], ["Ca", 0.698, 0.2639, 0.0234], ["Ca", 0.5067, 0.8189, 0.6958], ["O", 0.5201, 0.1364, 0.852], ["O", 0.9054, 0.8153, 0.3318], ["Ga", 0.1556, 0.1656, 0.9349], ["Ca", 0.2883, 0.9749, 0.5593], ["Ca", 0.5393, 0.4798, 0.7366], ["O", 0.5358, 0.5947, 0.0127], ["O", 0.0831, 0.3256, 0.5986], ["Ga", 0.3976, 0.6004, 0.9452], ["O", 0.3066, 0.2029, 0.1932], ["O", 0.145, 0.9116, 0.1944], ["O", 0.4774, 0.8753, 0.5123], ["O", 0.1548, 0.8636, 0.4468], ["O", 0.2958, 0.0528, 0.7365], ["O", 0.6836, 0.9023, 0.7126], ["O", 0.5692, 0.0629, 0.3182], ["O", 0.1187, 0.6248, 0.26], ["O", 0.7824, 0.2557, 0.4187], ["Ga", 0.6594, 0.6454, 0.9278], ["Ga", 0.0544, 0.9862, 0.4928], ["O", 0.321, 0.6593, 0.3873], ["Ga", 0.42, 0.2465, 0.5247], ["Ga", 0.5955, 0.2291, 0.7519], ["Ga", 0.5675, 0.9528, 0.2051], ["O", 0.297, 0.2393, 0.8992], ["O", 0.9243, 0.8783, 0.8624], ["Ga", 0.7571, 0.0162, 0.6363], ["Ga", 0.8141, 0.8496, 0.4613], ["O", 0.3867, 0.5108, 0.6284], ["O", 0.9147, 0.5256, 0.2069], ["O", 0.8555, 0.3168, 0.6559], ["O", 0.434, 0.0964, 0.5294], ["O", 0.0972, 0.3132, 0.3398], ["O", 0.0858, 0.3006, 0.8462], ["O", 0.9035, 0.4718, 0.4512], ["O", 0.1722, 0.8434, 0.8431], ["O", 0.7691, 0.0718, 0.9727], ["Ca", 0.0092, 0.1794, 0.7107], ["Ca", 0.7192, 0.5432, 0.4652], ["O", 0.9985, 0.7581, 0.6762], ["O", 0.3253, 0.4742, 0.9129], ["Ga", 0.9545, 0.4131, 0.5836], ["O", 0.0205, 0.721, 0.049], ["Ca", 0.2415, 0.3927, 0.7534], ["O", 0.6509, 0.3408, 0.838], ["Ca", 0.4735, 0.8145, 0.0279], ["Ca", 0.2001, 0.4865, 0.357], ["Ga", 0.0261, 0.3546, 0.9841], ["Ca", 0.913, 0.3464, 0.3034], ["O", 0.4358, 0.6597, 0.8007], ["O", 0.1674, 0.1055, 0.4696], ["O", 0.298, 0.7659, 0.6202], ["O", 0.2919, 0.3302, 0.4936], ["Ca", 0.8139, 0.0761, 0.3702], ["Ga", 0.0363, 0.5954, 0.1365], ["O", 0.0977, 0.4859, 0.0326], ["Ga", 0.0028, 0.9098, 0.2541], ["Ca", 0.8348, 0.7899, 0.0478], ["Ga", 0.2201, 0.7295, 0.4898]]}, "run_times": ["r²SCAN and HSE06 on the channel's crystal in our DFT code (8 atoms): 26 s on 16 vCPUs (Intel Xeon).", "melt, quench and vibrations of the glass with PET-MAD, 6 runs (117 atoms): 2,626 to 3,286 s each on 4 vCPUs (AMD EPYC).", "r²SCAN relaxation of the glass in our DFT code, 6 runs (117 atoms): 103 to 549 s each on 16 vCPUs (AMD EPYC, Intel Xeon).", "levels of the glass in our DFT code, once with HSE06 and twice with dielectric-dependent PBE0, 6 runs (117 atoms): 407 to 944 s each on 16 vCPUs (AMD EPYC, Intel Xeon).", "melt and quench of the insulator on the channel with PET-MAD, 10 runs (230 atoms): 613 to 1,290 s each on 16 vCPUs (AMD EPYC, Intel Xeon).", "r²SCAN relaxation of the stack in our DFT code, 10 runs (230 atoms): 134 to 285 s each on 16 vCPUs (AMD EPYC, Intel Xeon)."]}